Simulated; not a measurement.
{"formula": "Nb3SeCl7", "space_group": "P3m1", "property": "refractive index and optical absorption", "method": {"name": "r²SCAN+rVV10 by independent particles, moved to HSE06's gap, without excitons, local fields, phonons or spin–orbit coupling", "program": "dft", "known_error": "In our tests on 54 crystals with direct gaps over 1.2 eV, it missed the refractive index measured below the gap by 3% on average, while Abbe numbers were about a quarter too high, and absorption near the edge was often only half the measured."}, "notes": ["Local fields would lower the index and the absorption most for light polarised perpendicular to its layers. In our tests on four layered semiconductors, that index less the one within the layers was 0.2 to 0.6 too high, so a large birefringence may be half the real one, and a small one many times too small or of the wrong sign.", "The onsets share the error of HSE06's gap. We have no test on such crystals, and in our tests on other compounds of early transition metals HSE06 was usually wider than the measured gap, mostly an edge of absorption, by 0.4 to 1.0 eV."], "caution": "The crystal's structure or ground state is in some doubt; see the notes after the results.", "structure": {"cell": {"a": 6.828, "c": 6.239}, "sites": [["Nb", "3d", 0.1394, 0.8606, 0], ["Se", "1a", 0, 0, 0.3031], ["Cl", "1b", "1/3", "2/3", 0.7809], ["Cl", "3d", 0.5002, 0.4998, 0.2138], ["Cl", "3d", 0.8317, 0.1683, 0.7497]], "relaxed_in": "r²SCAN+rVV10", "starting_structure": "a calculated one, made by putting other elements into a structure from the Materials Project or the Crystallography Open Database and relaxing it with the learned potential PET-OMat"}, "values": {"refractive_index_at_long_wavelengths": 2.52, "electronic_permittivity": 6.37, "refractive_index_at_589_nm": 2.34, "refractive_index_at_589_nm_by_polarisation": {"across c": 2.26, "along c": 2.53}, "birefringence_at_long_wavelengths": 0.371, "birefringence_at_589_nm": 0.273, "abbe_number": null, "onset_of_direct_absorption_at_1_per_μm_eV": 1.66, "onset_above_band_gap_eV": 0.0, "onset_of_direct_absorption_at_10_per_μm_eV": 1.83, "direct_absorption_at_589_nm_per_μm": 7.0, "efficiency_of_an_ideal_solar_cell_0.5_μm_thick_by_direct_absorption_percent": 27.0}, "ground_state": {"method": "r²SCAN+rVV10", "program": "dft", "energy_above_hull_meV_per_atom": 0, "magnetic_order": "none"}, "notes_on_the_results": {"notes": ["Every transition is moved up by 0.69 eV, which makes the least direct gap 1.66 eV, as in HSE06. That is also its band gap.", "The transition across r²SCAN+rVV10's least direct gap, at M, is weak: its Kane energy 2|p|²/m is 0.10 eV, as a mean over polarisations (0.15 across c and 0.00 along c). The first transition at that point whose mean Kane energy is 1 eV or more lies 2.95 eV higher.", "Some polarisation reaches 1 per μm at 1.66 eV, and at 2.47 eV all of them do, a spread of 0.80 eV. By axis, it is first reached at 1.66 eV across c and 2.35 eV along c. In between, the strongest absorption falls back to 0.10 per μm, at 2.32 eV.", "Up to 9 eV, the mean ε₂, smoothed by 0.1 eV, has 9 peaks, of which the lowest in energy and the most prominent are 3.0 at 1.9 eV, 7.1 at 4.1 eV, 6.0 at 6.2 eV and 5.8 at 7.7 eV.", "Light of 589 nm lies above the direct gap, so the index there is the real part of a complex one, which we haven't tested and which can change fast with the wavelength. The mean index doesn't rise from 656 nm to 486, where it is 2.75 and 2.68, so it has no Abbe number.", "Sunlight (AM1.5G) offers 23.6 mA/cm² above the band gap of 1.66 eV, of which a film 500 nm thick on a mirror, with no reflection at its front, absorbs 21.5. With only the radiative loss of a perfect absorber with that gap, a film's efficiency would be 27.0%.", "The remaining notes are on the crystal's structure and ground state.", "At its size, the gap in r²SCAN+rVV10 is typically 20 to 40% too narrow, by our tests, and can be under half the real one."]}, "run_times": {"this_property": ["HSE06 single point with band energies (11 atoms, 80 k-points, bands at 4 k-points): 61 s on 16 vCPUs (Intel Xeon).", "r²SCAN+rVV10 single point with independent-particle optics (11 atoms, 150 k-points, 115 bands, k·p interpolation between the k-points): 63 s on 4 vCPUs (Intel Xeon).", "r²SCAN+rVV10 single point with independent-particle optics (11 atoms, 150 k-points, 1 k-point for the optics, 32 empty bands): 61 s on 4 vCPUs (Intel Xeon).", "Together these used 25 vCPU-minutes."]}}